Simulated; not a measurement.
{"series": "Core levels after adsorption of compounds of B on amorphous HfO₂ with 6.7 OH per nm²", "what_changes": "the ligands", "about": "These values are gathered from the members' own records, and the series may have further members that aren't given here. A pair of members is compared in the methods that have both. The methods disagree on it if two put it in opposite orders, each by more than any stated margin, and it's otherwise too close to tell if one is within that margin. Signs are counted likewise. A percentage is null where the mean size is within the margin. Agreement between methods doesn't show that they're right.", "quantities": [{"quantity": "B 1s binding energy from the clean face's vacuum level, in eV", "methods_and_checks": ["Plane-wave PAW DFT in VASP 6.6.1, as the difference of total energies with and without a core hole, corrected on a surface for the hole's periodic images. Each functional takes the same structure, which r²SCAN+rVV10 in our DFT code relaxed, mostly from a learned potential's proposal. Each element's binding energies are tied to one measured line, so the functionals' agreement on their size shows little, and it's their changes between members that test them. The runs have a frozen core, and on our test molecules r²SCAN's 2p shifts of Al, Si, P and S were on average 6 to 7% larger than all-electron PySCF's, by up to 0.6 eV, and some metals' were off by as large a share or more. A small shift whose initial- and final-state parts nearly cancel can be off by a larger one. A member with unlike atoms of an element gives the sort that its note names. Unless the quantity names an element, that atom can be of another element from one member to the next, as the one that binds comes first. Outside metals each face has its own zero, its vacuum level, so a change of binding energy between faces includes that of their potentials, and spectra wouldn't show it as it stands. Members can differ in their site and coverage, and their own records have the known errors."], "members": [{"member": "BH3", "note": "1s of B in BH3, bonded to 3 H, and to O of the surface; its sort is unchecked against measurements", "r²SCAN": 194.01, "HSE06": 193.88, "PBEsol": 194.15}, {"member": "BF3", "note": "1s of B in BF3, bonded to 3 F, and to O of the surface; its sort is unchecked against measurements", "r²SCAN": 198.63, "HSE06": 198.55, "PBEsol": 198.51}, {"member": "BCl3", "note": "1s of B in BCl3, bonded to 3 Cl, and to O of the surface; its sort is unchecked against measurements", "r²SCAN": 197.41, "HSE06": 197.38, "PBEsol": 197.39}, {"member": "BMe3", "note": "1s of B in BMe3, bonded to 3 C, and to O of the surface; its sort is unchecked against measurements", "r²SCAN": 192.92, "HSE06": 192.79, "PBEsol": 193.13}], "agreement": {"margin": 0.1, "all methods": {"on_each_member's_sign": {"agree": 4, "disagree": 0}, "on_each_pair's_order": {"agree": 6, "disagree": 0}}, "HSE06 against r²SCAN": {"on_each_member's_sign": {"agree": 4, "disagree": 0}, "on_each_pair's_order": {"agree": 6, "disagree": 0}, "mean_difference": -0.0925, "mean_absolute_difference_as_percent_of_the_mean_size": 0.0, "mean_absolute_difference_in_changes_between_members_as_percent_of_their_mean_size": 1.7}, "PBEsol against r²SCAN": {"on_each_member's_sign": {"agree": 4, "disagree": 0}, "on_each_pair's_order": {"agree": 6, "disagree": 0}, "mean_difference": 0.0525, "mean_absolute_difference_as_percent_of_the_mean_size": 0.1, "mean_absolute_difference_in_changes_between_members_as_percent_of_their_mean_size": 5.6}}}, {"quantity": "shift of the named atom's line from the free molecule's, in eV", "methods_and_checks": ["Plane-wave PAW DFT in VASP 6.6.1, as the difference of total energies with and without a core hole, corrected on a surface for the hole's periodic images. Each functional takes the same structure, which r²SCAN+rVV10 in our DFT code relaxed, mostly from a learned potential's proposal. Each element's binding energies are tied to one measured line, so the functionals' agreement on their size shows little, and it's their changes between members that test them. The runs have a frozen core, and on our test molecules r²SCAN's 2p shifts of Al, Si, P and S were on average 6 to 7% larger than all-electron PySCF's, by up to 0.6 eV, and some metals' were off by as large a share or more. A small shift whose initial- and final-state parts nearly cancel can be off by a larger one. A member with unlike atoms of an element gives the sort that its note names. Unless the quantity names an element, that atom can be of another element from one member to the next, as the one that binds comes first. Outside metals each face has its own zero, its vacuum level, so a change of binding energy between faces includes that of their potentials, and spectra wouldn't show it as it stands. Members can differ in their site and coverage, and their own records have the known errors."], "members": [{"member": "BH3", "note": "1s of B in BH3, bonded to 3 H, and to O of the surface; counted from free BH3's B bonded to 3 H; its sort is unchecked against measurements", "r²SCAN": -3.83, "HSE06": -3.8, "PBEsol": -4.04}, {"member": "BF3", "note": "1s of B in BF3, bonded to 3 F, and to O of the surface; counted from free BF3's B bonded to 3 F; its sort is unchecked against measurements", "r²SCAN": -4.28, "HSE06": -4.31, "PBEsol": -4.23}, {"member": "BCl3", "note": "1s of B in BCl3, bonded to 3 Cl, and to O of the surface; counted from free BCl3's B bonded to 3 Cl; its sort is unchecked against measurements", "r²SCAN": -2.57, "HSE06": -2.6, "PBEsol": -2.59}, {"member": "BMe3", "note": "1s of B in BMe3, bonded to 3 C, and to O of the surface; counted from free BMe3's B bonded to 3 C; its sort is unchecked against measurements", "r²SCAN": -3.0, "HSE06": -3.06, "PBEsol": -3.03}], "agreement": {"margin": 0.1, "all methods": {"on_each_member's_sign": {"agree": 4, "disagree": 0}, "on_each_pair's_order": {"agree": 6, "disagree": 0}}, "HSE06 against r²SCAN": {"on_each_member's_sign": {"agree": 4, "disagree": 0}, "on_each_pair's_order": {"agree": 6, "disagree": 0}, "mean_difference": -0.0225, "mean_absolute_difference_as_percent_of_the_mean_size": 1.1, "mean_absolute_difference_in_changes_between_members_as_percent_of_their_mean_size": 4.5}, "PBEsol against r²SCAN": {"on_each_member's_sign": {"agree": 4, "disagree": 0}, "on_each_pair's_order": {"agree": 6, "disagree": 0}, "mean_difference": -0.0525, "mean_absolute_difference_as_percent_of_the_mean_size": 2.3, "mean_absolute_difference_in_changes_between_members_as_percent_of_their_mean_size": 13.3}}}, {"quantity": "shift from the substrate's own line, of a surface atom that the species has changed, in eV", "methods_and_checks": ["Plane-wave PAW DFT in VASP 6.6.1, as the difference of total energies with and without a core hole, corrected on a surface for the hole's periodic images. Each functional takes the same structure, which r²SCAN+rVV10 in our DFT code relaxed, mostly from a learned potential's proposal. Each element's binding energies are tied to one measured line, so the functionals' agreement on their size shows little, and it's their changes between members that test them. The runs have a frozen core, and on our test molecules r²SCAN's 2p shifts of Al, Si, P and S were on average 6 to 7% larger than all-electron PySCF's, by up to 0.6 eV, and some metals' were off by as large a share or more. A small shift whose initial- and final-state parts nearly cancel can be off by a larger one. A member with unlike atoms of an element gives the sort that its note names. Unless the quantity names an element, that atom can be of another element from one member to the next, as the one that binds comes first. Outside metals each face has its own zero, its vacuum level, so a change of binding energy between faces includes that of their potentials, and spectra wouldn't show it as it stands. Members can differ in their site and coverage, and their own records have the known errors."], "members": [{"member": "BH3", "note": "1s of surface O bonded to 3 Hf, and to B of the species; its sort is unchecked against measurements", "r²SCAN": 1.48, "HSE06": 1.48, "PBEsol": 1.4}, {"member": "BF3", "note": "4f7/2 of surface Hf bonded to 6 O, and to F of the species; its sort is unchecked against measurements", "r²SCAN": 0.41, "HSE06": 0.44, "PBEsol": 0.39}, {"member": "BCl3", "note": "4f7/2 of surface Hf bonded to 6 O, and to Cl of the species; its sort is unchecked against measurements", "r²SCAN": 0.37, "HSE06": 0.39, "PBEsol": 0.34}, {"member": "BMe3", "note": "1s of surface O bonded to H and Hf, and to B of the species; its sort is unchecked against measurements", "r²SCAN": 1.62, "HSE06": 1.62, "PBEsol": 1.49}], "agreement": {"margin": 0.1, "all methods": {"on_each_member's_sign": {"agree": 4, "disagree": 0}, "on_each_pair's_order": {"agree": 4, "disagree": 0, "too_close_to_tell": 2}}, "HSE06 against r²SCAN": {"on_each_member's_sign": {"agree": 4, "disagree": 0}, "on_each_pair's_order": {"agree": 5, "disagree": 0, "too_close_to_tell": 1}, "mean_difference": 0.0125, "mean_absolute_difference_as_percent_of_the_mean_size": 1.3, "mean_absolute_difference_in_changes_between_members_as_percent_of_their_mean_size": 2.3}, "PBEsol against r²SCAN": {"on_each_member's_sign": {"agree": 4, "disagree": 0}, "on_each_pair's_order": {"agree": 4, "disagree": 0, "too_close_to_tell": 2}, "mean_difference": -0.065, "mean_absolute_difference_as_percent_of_the_mean_size": 6.7, "mean_absolute_difference_in_changes_between_members_as_percent_of_their_mean_size": 7.9}}}]}